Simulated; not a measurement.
{"formula": "Ca2AuSi", "space_group": "P2_1/m", "property": "plasma frequency and Fermi velocity", "method": {"name": "r²SCAN", "program": "The DFT code and BoltzTraP2 26.3.1", "known_error": "In our tests on 28 metals, its plasma frequencies missed the measured ones by 13% in the median and were mostly too high, most of all in the magnets Fe and FeSn, at 1.7 and 2.6 times the measured."}, "notes": ["BoltzTraP2 interpolated the bands from 300 irreducible k-points. The sums over the Fermi surface are at 300 K, without spin–orbit coupling. The plasma frequency is Drude's, unscreened. All electrons are taken to have one mean free path λ, which isn't calculated. Correlations that make electrons heavier are left out."], "values": {"plasma_frequency_eV": 2.62, "rms_fermi_velocity_1e5_m_per_s": 3.65, "resistivity_times_mean_free_path_1e-16_ohm_m2": 28.4, "lowest_plasma_frequency_eV": 1.66, "highest_plasma_frequency_eV": 3.56, "resistivity_times_mean_free_path_along_best_axis_1e-16_ohm_m2": 16.6, "resistivity_times_mean_free_path_along_worst_axis_1e-16_ohm_m2": 59.0}, "structure": {"cell": {"a": 5.732, "b": 4.428, "c": 8.282, "beta": 108.17}, "sites": [["Ca", "2e", 0.2121, 0.25, 0.4223], ["Ca", "2e", 0.7188, 0.25, 0.9331], ["Au", "2e", 0.1669, 0.25, 0.7784], ["Si", "2e", 0.653, 0.25, 0.285]], "relaxed_in": "r²SCAN", "starting_structure": "a calculated one from the Alexandria database"}, "ground_state": {"method": "r²SCAN", "program": "dft", "energy_above_hull_meV_per_atom": 62, "magnetic_order": "none"}, "notes_on_the_results": {"notes": ["The plasma frequency is 3.56 eV along b, 2.25 at 7° from a and 1.66 at 7° from the normal to the ab plane, with a root mean square of 2.62. On their own k-mesh, these sums have 0.49 states per eV and atom at the Fermi level.", "The resistivity times λ is 16.6 × 10⁻¹⁶ Ω m² along b, 34.9 at 11° from a and 59.0 at 11° from the normal to the ab plane, with a harmonic mean of 28.4."]}, "run_times": {"this_property": ["r²SCAN single point with band energies, 3 runs (8 atoms, 240 k-points): from 8 s (bands at 112 k-points) to 12 s (bands at 300 k-points) on 16 vCPUs, summing to 30 s.", "BoltzTraP2, band interpolation and Boltzmann transport, 2 runs (8 atoms, 5 bands): 2 s (300 irreducible k-points) and 3 s (112 irreducible k-points) on 4 vCPUs (AMD EPYC).", "Together these used 8.3 vCPU-minutes."]}}